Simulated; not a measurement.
{"material": "amorphous Si₄₁Al₃₀La₂₉ oxynitride with 32% N", "nominal_atomic_percent": {"Al": 12.15, "La": 11.74, "N": 19.04, "O": 40.47, "Si": 16.6}, "how_its_cells_were_made": "The learned potential PET-MAD-S 1.6 cooled 6 melts of about 100 atoms (starting temperature 3700 to 4400 K) at 81 to 96 K/ps, with its pressure corrected to DFT's, to 45% of their starting temperature, and then to 300 K in a few ps. VASP, in r²SCAN+rVV10 without spin, then relaxed each glass's atoms and volume at 0 K. Springs kept the hot anions from pairing. So fast a quench leaves more disorder than a real glass has, and the composition may really crystallise or unmix.", "cell": "Number 3 of 6. One cell's values scatter about the glass's.", "atoms_in_the_cell": {"Al": 12, "La": 11, "N": 19, "O": 40, "Si": 17}, "structure": {"method": "A learned potential's quench, last relaxed in r²SCAN+rVV10 by our DFT code.", "cubic_cell_side_angstrom": 10.885, "positions_angstrom": {"Al": [[1.91, 5.0, 1.17], [0.92, 3.8, 4.36], [3.55, 3.14, 9.72], [8.19, 6.31, 8.31], [10.18, 1.53, 7.18], [2.03, 1.95, 0.67], [9.79, 10.73, 4.4], [8.14, 5.2, 3.29], [9.38, 6.37, 5.47], [3.94, 0.3, 0.77], [9.47, 10.22, 8.7], [6.69, 5.12, 6.11]], "La": [[4.68, 6.67, 7.78], [9.68, 3.18, 10.23], [1.59, 9.76, 2.58], [1.64, 8.35, 9.93], [6.95, 1.03, 10.27], [5.63, 8.63, 1.09], [6.96, 1.32, 3.14], [4.43, 4.46, 3.48], [5.27, 1.97, 6.36], [1.8, 10.35, 6.75], [7.17, 8.85, 5.62]], "N": [[0.27, 6.39, 5.13], [1.37, 5.01, 2.94], [10.68, 7.25, 2.33], [1.38, 4.24, 6.17], [8.3, 4.88, 5.15], [2.82, 1.08, 2.0], [5.63, 9.94, 9.67], [10.7, 0.52, 3.01], [7.34, 3.71, 10.52], [0.63, 5.76, 10.87], [2.14, 7.74, 3.63], [6.91, 5.0, 7.96], [4.77, 4.52, 9.79], [2.89, 0.09, 4.57], [8.88, 5.36, 1.41], [6.81, 4.16, 2.55], [8.25, 8.74, 1.86], [1.27, 6.45, 8.04], [8.25, 9.76, 10.07]], "O": [[0.32, 1.7, 0.53], [2.94, 6.47, 5.9], [3.61, 5.52, 1.25], [3.2, 8.9, 8.33], [9.61, 5.49, 9.06], [0.73, 3.89, 8.82], [5.29, 4.17, 5.65], [5.65, 0.41, 1.18], [10.32, 0.2, 6.06], [1.06, 1.74, 7.38], [8.0, 9.81, 7.68], [4.7, 9.52, 3.02], [8.48, 6.98, 3.92], [6.13, 6.78, 6.06], [2.32, 3.58, 0.17], [5.98, 2.46, 8.6], [10.14, 3.19, 4.34], [10.42, 10.1, 0.69], [8.06, 10.63, 4.27], [9.84, 7.7, 10.77], [9.46, 3.06, 6.9], [5.63, 10.75, 5.18], [8.8, 7.14, 6.88], [8.73, 1.37, 1.07], [4.7, 2.0, 3.78], [0.25, 9.66, 8.57], [3.12, 9.62, 0.53], [7.6, 2.31, 5.21], [4.65, 6.68, 3.77], [3.98, 8.72, 5.42], [4.26, 7.18, 10.25], [4.01, 0.27, 7.57], [7.14, 7.5, 9.11], [6.18, 6.02, 0.68], [5.68, 8.92, 7.52], [9.48, 1.12, 8.77], [3.14, 3.16, 8.03], [2.31, 2.76, 4.1], [3.4, 1.47, 10.37], [10.05, 8.97, 4.2]], "Si": [[0.92, 6.58, 3.52], [9.32, 8.12, 3.02], [7.02, 9.12, 8.89], [7.28, 4.74, 1.01], [4.67, 5.77, 0.04], [0.38, 5.52, 9.11], [8.89, 3.29, 5.4], [1.61, 3.28, 7.5], [6.32, 3.98, 9.16], [4.34, 10.06, 4.5], [10.19, 0.73, 1.47], [10.15, 6.41, 0.9], [1.39, 5.94, 6.38], [4.56, 9.84, 8.33], [9.1, 9.08, 0.46], [3.13, 1.48, 3.61], [3.47, 7.39, 4.58]]}}, "density": {"method": "The volume that VASP's r²SCAN+rVV10 gave after the learned potential's quench.", "known_error": "It was 4% from the measured density (root mean square) in 45 oxide glasses and dense films.", "g_per_cm3": 4.17}, "thermal_conductivity": {"method": "Calculated by the harmonic theory of Allen and Feldman, in r²SCAN+rVV10 without spin, by our plane-wave PAW DFT code. That relaxed the cell's atoms again at its volume, to 0.003 eV/Å, and found its force constants by perturbation theory, at 500 eV and Γ. They were interpolated to 4×4×4 wavevectors, with the long-ranged forces of the Born charges. A mode's diffusivity sums its couplings to the others by the heat flux, and we gave that sum's delta function a Gaussian's standard deviation of 1.4 meV, which is four spacings of the lower half of the modes. The modes have Bose–Einstein statistics, and the structure is frozen at every temperature. Anharmonicity, the long free paths of sound waves, any electrons' heat and a film's interfaces are left out.", "known_error": "It usually reads low, and it failed its check on films. For about 55 bulk oxide glasses at room temperature, it gave a median 0.8 of the measured value, and 0.65 to 1.1 for eight in ten. About a quarter of those were measured as diffusivities, which we multiplied by our own heat capacities. For 19 oxide and nitride films the median was 0.8 too, but that range was 0.5 to 1.6, and it predicted the changes between one laboratory's films no better than assuming none. In–Zn and In–Ga–Zn oxides read 0.45 to 0.75, and no oxide of Hf or Zr could be checked. Other temperatures are nearly unchecked, and the cold values can be much lower still, as Si₃N₄'s was at 100 K.", "at_300_k_w_per_m_k": 0.838, "along_x_y_and_z_at_300_k_w_per_m_k": [0.783, 0.846, 0.886], "by_temperature_w_per_m_k": {"100 K": 0.386, "150 K": 0.558, "200 K": 0.682, "250 K": 0.772, "300 K": 0.838, "400 K": 0.926, "500 K": 0.978, "600 K": 1.01}}, "dielectric_response": {"method": "Perturbation theory in r²SCAN+rVV10 by our DFT code, on a shifted 2×2×2 mesh, with the ions' part from the harmonic modes at Γ. One soft mode can dominate that part in a cell.", "known_error": "These weren't themselves checked against measurements. In 356 oxide cells both constants were a median 2% above those of a method in VASP, whose static constant erred by about 25% against measured oxides. That one was 1.6 to 1.8 times too high for five of nine films with much La or Zr, and only 0.4 to 0.6 of the four highest measured constants, those of Nb₂O₅, SrTa₂O₆, LaLuO₃ and a bismuth borate.", "electronic_dielectric_constant": 3.6, "static_dielectric_constant": 15.8, "mean_born_charges_e": {"Al": 2.7, "La": 4.07, "N": -2.4, "O": -2.11, "Si": 3.11}}, "run_times": ["r²SCAN+rVV10 relaxation, perturbation theory with a field and Allen–Feldman sums in our DFT code (99 atoms): 428 s on 16 vCPUs (AMD EPYC)."]}